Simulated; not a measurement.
{"formula": "BaNi2As2", "space_group": "I4/mmm", "property": "electric field gradients and quadrupole couplings", "method": {"name": "r²SCAN", "program": "our DFT code", "known_error": "In our tests on 74 crystals, 83 quadrupole couplings of various elements lay typically 10% from the measured ones, and within 25% four times in five, though small ones can be far off."}, "notes": ["The gradients are for atoms at rest. Vzz is the tensor's principal value of largest size. A coupling is the size of eQVzz/h, for the isotope's tabulated quadrupole moment Q (Stone, IAEA, INDC(NDS)-0833, 2021).", "The gradient at Ni is less sure than the known error says. In our repeats of gradients over 0.3 × 10²¹ V/m² that passed our other checks, our DFT code's and VASP's sizes differed by over a quarter at 17 of 48 sites of Ni and 12 of 44 of Ir, against 4% of all others."], "caution": "Some of these results are doubtful; see the notes after them.", "structure": {"cell": {"a": 4.098, "c": 11.968}, "sites": [["Ba", "2a", 0, 0, 0], ["Ni", "4d", 0, 0.5, 0.25], ["As", "4e", 0, 0, 0.3438]], "relaxed_in": "r²SCAN", "starting_structure": "a calculated one from the Materials Project"}, "values": {"sites": {"Ba": {"Vzz_1e21_V_per_m2": -5.01, "asymmetry": 0.0, "isotope": "137Ba", "quadrupole_coupling_size_MHz": 28.6, "highest_NQR_line_MHz": 14.3}, "Ni": {"Vzz_1e21_V_per_m2": 0.84, "asymmetry": 0.0, "isotope": "61Ni", "quadrupole_coupling_size_MHz": 3.3, "highest_NQR_line_MHz": 1.65}, "As": {"Vzz_1e21_V_per_m2": 3.81, "asymmetry": 0.0, "Vzz_axis": "along c", "isotope": "75As", "quadrupole_coupling_size_MHz": 28.7, "highest_NQR_line_MHz": 14.3}}}, "ground_state": {"method": "r²SCAN", "program": "our DFT code", "energy_above_hull_meV_per_atom": 0, "magnetic_order": "none"}, "notes_on_the_results": {"notes": ["By Löwdin's projections, As's p orbital along the axis of Vzz holds 1.25 electrons, and the two across it 1.30 each on average. These counts move charge from anions to cations, so they compare only between sites with like neighbours, and to about 0.03 electron. In our tests an imbalance of under 0.2 electron followed the gradient poorly.", "At Ba and Ni, a coarser mesh of k-points may change the gradient by up to a quarter, or by 0.04 × 10²¹ V/m² where it is small."]}, "run_times": {"this_property": ["Our DFT code, r²SCAN single point with electric field gradients, 2 runs (5 atoms): 24 s (1,944 k-points) and 40 s (4,000 k-points) on 4 vCPUs (AMD EPYC).", "Our DFT code, r²SCAN single point (5 atoms, 864 k-points): 17 s on 4 vCPUs (AMD EPYC).", "Together these used 5.4 vCPU-minutes."]}}